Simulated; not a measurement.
{"property": "adsorption energy", "adsorbate": "MeCHO", "adsorbate_name": "acetaldehyde", "adsorbate_formula": "C2H4O", "surface": "bare W(110)", "series": ["Adsorption of aldehydes and ketones on bare W(110), changing the groups on the carbonyl", "Adsorption of MeCHO on the close-packed faces of bare metals, changing the metal", "Adsorption of MeCHO on the metals, nitrides and oxides that meet in selective deposition, changing the surface"], "definition": "The energy of the slab with one adsorbate, less those of the relaxed clean slab and the free adsorbate, so that a negative one means binding. It has no zero-point, thermal or spin–orbit term.", "method": "Plane-wave PAW DFT, with a dipole correction and Gaussian smearing of 0.2 eV, extrapolated to none. r²SCAN+rVV10 relaxed the slabs at a cutoff of 570 eV with a Γ-centred 3×3 mesh. rev-vdW-DF2 and vdW-DF2 each relaxed the lowest structure and its references again, with no search of its own (so a looser form may be lower in it) and with the slab scaled to its own lattice, at 510 eV (570 for vdW-DF2). The free adsorbate is in a box, at Γ with 0.01 eV of smearing. The DFT code's cutoffs are the middle of a smooth edge, and its single points have its search for lower electronic states. The slab's runs have no spin.", "slab": "The slab was cut from the bulk crystal, with 4 atomic layers. The lowest 2 are held at the bulk's places. Its cell has 64 W, and one adsorbate on one side, which is 0.88 per nm².", "search": "The learned potential PET-MAD with D3 and another learned potential proposed poses from 240 starts and 48 further moves. DFT took a few steps in 10 trials, and went on to relax 3. The search was for the whole molecule, and didn't look for its reactions, whose products may lie much lower. Starts were put in contact, so a barrier may lie between the gas and a structure here.", "known_errors": "Against 16 measured energies of NH₃ and small organic molecules on Cu, Ag, Au and Pt, r²SCAN+rVV10 failed our check. It missed them by 0.22 eV on average (31% of their mean), always binding too strongly, and changes between like cases by 0.22 eV (42%). The other methods' errors in the energies were 11% in rev-vdW-DF2, 34% in vdW-DF2 and 55% in RPBE (4 cases). Against the RPA on its own structures, on Cu, Ru, Mo and TiN, r²SCAN+rVV10 bound molecules more strongly by 0.42 eV on average (44%, in 38 cases), and atoms and radicals by 0.45 eV (12%, in 17). rev-vdW-DF2 did so by 21% and 13%. In 70 random cases, two searches that were at least as thorough as this one differed by over 0.05 eV in five (by up to 1.2 eV, or about 50%), and in a sixth only one of them found a minimum with the molecule whole. So a lower structure is missed in a few per cent or more. In 25 cases, 1.3 to 2 times the area moved the energy by 0.02 eV on average (1%), and 0.19 at most. On ten metallic faces two more held layers moved CO's and O's energies by 0.06 eV on average (2%), and by 0.13 at most.", "adsorption_energy_eV": {"r²SCAN+rVV10": -2.57, "rev-vdW-DF2": -2.22, "vdW-DF2": -1.37}, "agreement": "The 3 functionals agree on the sign. They span 1.20 eV, or 47% of r²SCAN+rVV10's value.", "log10_of_the_desorption_rate_per_s": {"about": "Only an estimate, which takes the binding energy for the barrier. Its prefactor of 1e16 per second is assumed, and could be off by two or three powers of ten. Each 0.1 eV of error in the energy is about another, and r²SCAN+rVV10 mostly binds too strongly, so the true rate is probably higher, and may lie outside the range. A reaction may come first.", "150 °C": {"r²SCAN+rVV10": -15, "range_over_the_functionals": [-15, 0]}, "300 °C": {"r²SCAN+rVV10": -7, "range_over_the_functionals": [-7, 4]}}, "in_r²SCAN+rVV10": {"geometry": {"about": "A bond here is a distance within 0.4 Å of the sum of two covalent radii, or 0.3 Å with H.", "binding": "Its O is bonded to 2 W of the surface; 1 of its C is bonded to 2 W of the surface; 1 of its H is bonded to 1 W of the surface.", "bonds_to_the_surface": {"adsorbate O (which had bonds to 1 C) to surface W": {"ang": [2.06, 2.21], "bond_index_ICOBI": [0.46, 0.35]}, "adsorbate C (which had bonds to 1 C, 1 H and 1 O) to surface W": {"ang": [2.29, 2.44], "bond_index_ICOBI": [0.33, 0.36]}, "adsorbate H (which had bonds to 1 C) to surface W": {"ang": [1.96], "bond_index_ICOBI": [0.11]}}, "height_of_its_lowest_O_over_the_outermost_W_ang": 1.62, "its_most_changed_bonds_free_and_adsorbed_ang": {"C–O": [[1.203, 1.453]], "C–H": [[1.114, 1.173], [1.087, 1.089], [1.093, 1.091], [1.093, 1.094]], "C–C": [[1.495, 1.518]]}, "angles_free_and_adsorbed_deg": {"at its bonded C": [[115.0, 120.3, 124.7], [102.3, 103.4, 110.5]]}, "largest_move_in_the_slab_but_for_H_ang": {"W": 0.09}, "shortest_distance_to_its_periodic_images_ang": 8.17}, "parts_of_the_energy_eV": {"straining_the_slab": 0.18, "straining_the_adsorbate": 3.15, "joining_the_two_in_those_shapes": -5.9}, "rVV10's_term_within_the_whole_eV": -0.37, "bader_charges_e": {"net_on_the_adsorbate's_atoms": -1.07, "at_its_closest_bonds_before_and_after": {"adsorbate O (which had bonds to 1 C)": [-1.17, -1.11], "adsorbate H (which had bonds to 1 C)": [0.0, -0.06], "adsorbate C (which had bonds to 1 C, 1 H and 1 O)": [1.09, -0.01], "surface W": [-0.06, 0.32]}}, "dipole_of_the_free_adsorbate_debye": 2.85, "work_function_clean_and_covered_eV": [4.99, 4.53], "d_band_centre_of_the_clean_site_from_the_fermi_level_eV": {"W": 0.0}, "other_relaxed_structures": [{"binding": "Its O is bonded to 2 W of the surface; 1 of its C is bonded to 2 W of the surface; 2 of its H are each bonded to 1 W of the surface; 1 of its C is bonded to 1 W of the surface.", "closest_bonds": ["adsorbate O (which had bonds to 1 C) to surface W, 2.07 Å", "adsorbate C (which had bonds to 1 C, 1 H and 1 O) to surface W, 2.24 Å"], "energy_from_the_same_zero_eV": -2.53}, {"binding": "Its O is bonded to 2 W of the surface; 1 of its C is bonded to 2 W of the surface; 1 of its H is bonded to 1 W of the surface.", "closest_bonds": ["adsorbate O (which had bonds to 1 C) to surface W, 2.06 Å", "adsorbate C (which had bonds to 1 C, 1 H and 1 O) to surface W, 2.18 Å"], "energy_from_the_same_zero_eV": -2.48}], "structure": {"about": "In Å, from the slab's nearest atom, with z along the outward normal.", "cell_ang": [[10.951, 0.0, 0.0], [-3.65, 10.325, 0.0], [0.0, 0.0, 28.0]], "adsorbate": ["C 0.07 2.05 3.06", "C 0.49 1.40 1.75", "O 1.94 1.37 1.64", "H 0.43 3.08 3.10", "H 0.50 1.50 3.90", "H -1.01 2.06 3.15", "H 0.21 0.28 1.93"], "nearest_atoms_of_the_slab": ["W 0.00 0.00 0.00", "W 1.92 2.69 0.05", "W 2.82 0.07 0.08", "W -0.80 2.60 0.07", "W 4.67 2.66 -0.02", "W 0.98 -2.54 0.00", "W -2.70 0.05 -0.01", "W 0.98 5.22 0.00", "W 0.98 1.35 -2.15", "W -1.76 -2.54 -0.01"]}}, "as_the_other_functionals_relaxed_it": {"rev-vdW-DF2": {"lattice_longer_by_percent": 0.3, "bond_from_its_O_to_W_ang": 2.08}, "vdW-DF2": {"lattice_longer_by_percent": 2.7, "bond_from_its_O_to_W_ang": 2.11}}, "orbital_levels_from_the_vacuum_eV": {"about": "An empty level within 1.2 eV of the vacuum is left out.", "r²SCAN+rVV10": {"free_adsorbate": {"highest_filled": -6.19, "lowest_empty": -1.66}}}, "runs_below": "They are those on the slab with its adsorbate, and any that ran out of memory. The references' had like inputs, and are left out with their warnings. The first steps were stopped after six on purpose, which the DFT code can call a failure.", "run_times": ["relaxations with a learned potential, and not DFT (71 atoms): 27 s on one shared H100.", "search for poses with the learned potential PET-MAD-S 1.6.0 and D3 (71 atoms): 709 s on 16 vCPUs (AMD EPYC).", "r²SCAN+rVV10 first steps from several poses in the DFT code, 3 runs (71 atoms): 926 to 2,120 s each on 8 vCPUs (AMD EPYC).", "run in the DFT code that needed more memory, 2 runs: 329 to 605 s each on 8 vCPUs (AMD EPYC).", "r²SCAN+rVV10 single point (71 atoms): 517 s on 16 vCPUs (AMD EPYC).", "r²SCAN+rVV10 single point, 2 runs (71 atoms): 480 to 581 s each on 8 vCPUs (AMD EPYC).", "rev-vdW-DF2 relaxation (71 atoms): 532 s on 8 vCPUs (AMD EPYC).", "rev-vdW-DF2 single point (71 atoms): 124 s on 8 vCPUs (AMD EPYC).", "vdW-DF2 relaxation (71 atoms): 711 s on 8 vCPUs (AMD EPYC).", "vdW-DF2 single point (71 atoms): 75 s on 16 vCPUs (AMD EPYC)."]}